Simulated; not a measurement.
{"formula": "LaIr4B4", "space_group": "P4_2/n", "property": "Mössbauer parameters", "of": {"nucleus": "193Ir"}, "method": {"name": "r²SCAN", "program": "dft", "known_error": "These runs use's own PAW data, which differ from the ground state's."}, "notes": ["Spin–orbit coupling is left out, which can move the gradients at and beside Ir. In our tests it moved some heavy elements' by next to nothing, and Bi's in Bi₂Se₃ by over half.", "The remaining notes are on the crystal's structure and ground state.", "A real form can lie above another if it is made at high pressure or temperature. DFT can also misrank two forms, as r²SCAN puts rutile above anatase, and hcp Co above bcc."], "caution": "The crystal's structure or ground state is in some doubt; see the notes after the results.", "values": {"sites": {"Ir": {"isomer_shift_mm_per_s": 0.09, "quadrupole_splitting_mm_per_s": -2.01, "Vzz_1e21_V_per_m2": -12.2, "asymmetry": 0.63, "Vzz_axis": "towards a neighbouring B"}}}, "structure": {"origin_choice": 2, "cell": {"a": 7.717, "c": 3.96}, "sites": [["La", "2a", 0.25, 0.25, 0.25], ["Ir", "8g", 0.0909, 0.6408, 0.1438], ["B", "8g", 0.0296, 0.9082, 0.1445]], "relaxed_in": "r²SCAN", "starting_structure": "a measured one from the Crystallography Open Database"}, "ground_state": {"method": "r²SCAN", "program": "dft", "energy_above_hull_meV_per_atom": 10, "magnetic_order": "none"}, "notes_on_the_results": {"notes": ["The parameters are for atoms at rest. Velocities are for the γ ray of 73 keV. The splitting has the sign of eQVzz, for the ground level's tabulated quadrupole moment Q of +751 mb (Stone, IAEA, INDC(NDS)-0833, 2021).", "By Löwdin's projections in the DFT code, Ir's d orbitals hold 7.83 electrons, and dxy + dx²−y² − (dxz + dyz)/2 − dz² is +0.10, with z along the axis of Vzz. These counts move charge from anions to cations, so they compare only between sites with like neighbours, and to about 0.03 electron. A positive imbalance makes Vzz more positive, but uneven p orbitals, which aren't counted, often outweigh it.", "The isomer shift is against Ir metal, from the density at the nucleus by a straight line that is fitted to the measured shifts of 7 sites. So few sites make the known error itself unsure, and five of them are complex ions, which we calculated in salts of our own choice.", "The remaining notes are on the crystal's structure and ground state.", "The crystal lies 10 meV per atom above another structure of this formula, one from our own calculations in space group P-1."]}, "run_times": {"this_property": ["r²SCAN single point with electric field gradients (18 atoms, 784 k-points): 74 s on 4 vCPUs (Intel Xeon).", "r²SCAN single point with electric field gradients on a coarser k-mesh as a check (18 atoms, 400 k-points): 40 s on 4 vCPUs (Intel Xeon).", "r²SCAN single point (18 atoms, 400 k-points): 12 s on 16 vCPUs (AMD EPYC).", "Together these used 11 vCPU-minutes."]}}